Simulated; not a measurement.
{"formula": "Na2Ta4O11", "space_group": "R-3c", "property": "relaxed structure and ground state", "method": {"name": "r²SCAN+D4", "program": "dft", "in_general": "The crystal is relaxed with density functional theory in a plane-wave PAW code, using r²SCAN+D4, with spin. That is r²SCAN, a meta-GGA functional, with the D4 correction for dispersion forces. DFT starts from a learned potential's guess (PET-MAD or PET-OMat) where that lies near the starting structure, and from the starting structure too where the guess goes far. A few collinear magnetic orders are tried wherever a moment survives, and the relaxation keeps the starting symmetry unless such an order lowers it. All this is at 0 K, for perfectly ordered crystals, without zero-point energy, spin–orbit coupling or a Hubbard U. D4 adds an attraction between pairs of atoms, whose strength goes by their elements, their numbers of neighbours and their estimated charges, and a term for triples. For many elements the pairs' strength can change abruptly with the number of neighbours, which put steps of up to 40 meV per atom in the energies of their measured crystals as we scaled the cells. Such steps turned up with Be, Na, Mg, K, Ca, Cr, Mn, Fe, Co, Ni, Rb, Sr, Tc, Ru, Pd, In, Sn, Cs, Ba, Eu, Re, Os, Tl and Pb, though seldom with some of them. Smaller ones, of up to about 7 meV per atom, also turned up with some of the other elements, most often Mo and W."}, "notes": ["The dispersion term of r²SCAN+D4 can change abruptly with an atom's number of neighbours. As we scaled measured crystals' cells, this put steps of up to 18 meV per atom in the energies of some with Na. We didn't check this crystal or its elements' references for such a step. One could make its cell and energy wrong."], "values": {"volume_Å3_per_atom": 11.96, "density_g_per_cm3": 7.72, "formation_energy_eV_per_atom": -3.03, "band_gap_eV": 4.02, "least_direct_gap_eV": 4.14, "magnetic_order": "none"}, "structure": {"cell": {"a": 6.203, "c": 36.621}, "sites": [["Na", "12c", 0, 0, 0.1658], ["Ta", "6b", 0, 0, 0], ["Ta", "18e", 0.3635, 0, 0.25], ["O", "12c", 0, 0, 0.0939], ["O", "18e", 0.7519, 0, 0.25], ["O", "36f", 0.0318, 0.2781, 0.5306]], "relaxed_in": "r²SCAN+D4", "starting_structure": "a measured one from the Crystallography Open Database", "before_relaxation": {"space_group": "R-3c", "cell": {"a": 6.198, "c": 36.56}, "sites": [["Na", "12c", 0, 0, 0.1676], ["Ta", "6b", 0, 0, 0], ["Ta", "18e", 0.3661, 0, 0.25], ["O", "12c", 0, 0, 0.0939], ["O", "18e", 0.75, 0, 0.25], ["O", "36f", 0.0327, 0.2723, 0.5309]]}}, "measured": ["Measured at 293 K: a = 6.198 Å and c = 36.560 Å (Revue de Chimie Minerale 22, 817, 1985; COD 1518102). The relaxed volume is 0.3% larger. In the measured cell, the relaxed fractional coordinates put every atom within 0.07 Å of its measured place."], "notes_on_the_results": {"notes": ["Relaxed Na₂Ta₄O₁₁: space group R-3c, 34 atoms in the primitive cell, 11.96 Å³ per atom, 7.72 g/cm³", "Neighbours: Na has 7 O (3 at 2.45, 1 at 2.63 and 3 at 2.71 Å). Ta1 has 6 O at 1.98 Å [TaO₆ octahedron]. Ta2 has 7 O (6 at 1.96 to 2.02 and 1 at 2.41 Å) [TaO₇ pentagonal bipyramid]. O1 has 3 Ta at 2.02 Å and 1 Na at 2.63 Å. O2 has 3 Ta (2 at 2.00 and 1 at 2.41 Å, the nearest two 156° apart). O3 has 2 Ta at 1.96 and 1.98 Å (135° apart) and 2 Na at 2.45 and 2.71 Å. The shortest Ta–Ta distance is 3.43 Å, Na–Ta 3.58 Å and Na–Na 3.58 Å.", "Formation energy: −3.030 eV per atom, from bcc Na (space group Im-3m), bcc Ta (space group Im-3m) and O₂ molecules.", "Magnetism: no moments survive from a start with parallel spins.", "Band gap (r²SCAN+D4): 4.02 eV, indirect, from Γ to the zone-boundary point k = (0, 0.5, 1). The least direct gap is 4.14 eV, at the zone-boundary point k = (0, 0.5, 1). Here k is in the reciprocal axes of the conventional cell."]}, "run_times": {"this_calculation": ["The learned potential PET-MAD, first guess at the structure, which DFT may not use (34 atoms): 15 s on 4 vCPUs (AMD EPYC).", "r²SCAN+D4 single point (34 atoms, 32 k-points, spin-polarised): 26 s on 4 vCPUs (Intel Xeon).", "r²SCAN+D4 single point (34 atoms, 100 k-points): 5 s on 16 vCPUs (AMD EPYC).", "r²SCAN+D4 relaxation (34 atoms, 32 k-points, 5 steps): 6 s on 16 vCPUs (AMD EPYC).", "r²SCAN+D4 single point with band energies, 2 runs (34 atoms, 32 k-points): 6 s (bands at 21 k-points) and 8 s (bands at 39 k-points) on 16 vCPUs (AMD EPYC).", "Together these used 9.4 vCPU-minutes."]}}